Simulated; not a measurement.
{"formula": "SrMgIn2Ga2", "space_group": "P-3m1", "property": "orbital make-up of the electronic states", "method": {"name": "r²SCAN, with Löwdin's projections of the states", "program": "our DFT code", "known_error": "In our tests on 61 crystals, our DFT code and VASP agreed within 0.05 eV on a centre and 1 point on a share nine times in ten, but another choice of orbitals often changes a share by 10 to 60% of itself, and typically moves a centre by 0.1 eV, or by 0.3 for an early metal's d and 0.7 for a metal's p."}, "notes": ["Our DFT code projects the states on free atoms' orbitals, made orthogonal by Löwdin's method, and our own script averages over energy, so counts and shares are approximate.", "A shell's centre is the mean energy of the middle 80% of its filled states, over all its element's atoms, and its marks are the means around their 10% and 90% points. Its count includes its share of the bonds, so a formally empty shell has one too.", "Energies are from the Fermi level, and states are counted down to −17 eV. A shell may have gaps between its marks, so its centre is a mean and needn't be a level. Weight in a distant band can pull a mark far out, and the centre too.", "Densities of states are of both spins, and are converged to about 5%, except beside narrow peaks and in dips. Those at the Fermi level are averaged over about 0.1 eV, so beside a steep edge they take in its tail.", "The rest of the states lies in shells that aren't named, such as most elements' outer s, or in no orbital, as between the atoms. Most metals' empty p shells aren't projected on, so their neighbours' counts and shares take in part of that weight.", "The empty d shell of Sr is projected on for the shares, and not for the counts.", "The d shell of Sr is wide enough to take in part of the neighbours' states, so its weight at the Fermi level can be too high.", "These states are calculated without spin–orbit coupling, which would split In 5p."], "structure": {"cell": {"a": 4.816, "c": 7.285}, "sites": [["Sr", "1a", 0, 0, 0], ["Mg", "1b", 0, 0, 0.5], ["In", "2d", "1/3", "2/3", 0.2979], ["Ga", "2d", "1/3", "2/3", 0.7094]], "relaxed_in": "r²SCAN", "starting_structure": "a calculated one from the Alexandria database"}, "values": {"filled_shells": {"In 5s": {"electrons_per_atom": 1.2, "centre_eV": -5.61, "lower_mark_eV": -8.9, "upper_mark_eV": -1.4}, "In 5p": {"electrons_per_atom": 2.4, "centre_eV": -3.04, "lower_mark_eV": -7.5, "upper_mark_eV": -0.6}, "Ga 4s": {"electrons_per_atom": 1.3, "centre_eV": -6.03, "lower_mark_eV": -8.9, "upper_mark_eV": -1.5}, "Ga 4p": {"electrons_per_atom": 2.5, "centre_eV": -2.79, "lower_mark_eV": -6.8, "upper_mark_eV": -0.5}}, "states_at_the_fermi_level_per_eV_per_atom": 0.43, "mean_states_per_eV_per_atom_in_ranges_from_the_fermi_level": {"−1.5 to 0 eV": 0.43, "−0.3 to 0 eV": 0.48, "0 to 0.3 eV": 0.41, "0 to 1.5 eV": 0.38}, "shares_at_the_fermi_level_percent": {"Ga 4p": 32, "In 5p": 26, "Sr 4d": 21, "In 5s": 6, "Ga 4s": 6, "the rest": 8}, "states_at_the_fermi_level_per_eV_per_atom_of_its_element": {"Sr 4d": 0.55, "In 5s": 0.082, "In 5p": 0.33, "Ga 4s": 0.08, "Ga 4p": 0.4}}, "ground_state": {"method": "r²SCAN", "program": "our DFT code", "energy_above_hull_meV_per_atom": 88, "magnetic_order": "none"}, "notes_on_the_results": {"notes": ["Within 1.5 eV of the Fermi level the density of states, per eV and atom and averaged over about 0.1 eV, is highest (0.60) at +1.30 eV. Within 1.5 eV of the Fermi level it is lowest (0.25) at +0.55 eV."]}, "run_times": {"this_property": ["Our DFT code, r²SCAN single point with density of states, 2 runs (6 atoms, 405 k-points, 2,304-point k-mesh for the density of states): 13 to 14 s each on 16 vCPUs (AMD EPYC).", "Of these, the runs added for the analysis of the shells (methods run: r²SCAN) used 3.5 vCPU-minutes.", "Of these, the runs added for the analysis of the Fermi level (methods run: r²SCAN) used 3.7 vCPU-minutes.", "A calculation may also rest on runs that weren't added for it."]}}